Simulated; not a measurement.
{"formula": "C9H14ClNO4", "space_group": "P-1", "property": "spin–orbit splittings at the band edges", "method": {"name": "r²SCAN with spin–orbit coupling", "program": "dft", "known_error": "In our tests on 11 semiconductors with no atom heavier than tellurium, r²SCAN's split-off energies were typically 5% under the measured ones (in Carrier and Wei, arXiv:cond-mat/0403409), while its gaps are usually too narrow, and its spin splittings have had only one test against measurement (Sakano et al., arXiv:1205.3005)."}, "notes": ["The bands, and so the gap, were made self-consistent with spin–orbit coupling, with no atom moved.", "The crystal has an inversion, which with time reversal keeps every level twofold, so no band's spins are split.", "Coordinates of k are in the reciprocal axes of the conventional cell.", "The remaining notes are on the crystal's structure and ground state.", "In a crystal of molecules, the gap in r²SCAN+rVV10 was typically 35 to 45% narrower than by G₀W₀ in our tests."], "values": {"r²SCAN_gap_without_the_coupling_eV": 4.68, "r²SCAN_gap_with_the_coupling_eV": 4.68, "valence_top_at": "zone-boundary point k = (0, 0.5, −0.5)", "conduction_bottom_at": "zone-boundary point k = (0.5, 0.5, 0.5)", "valence_spin_splitting_meV": 0, "valence_spin_splitting_coefficient_α_eV_Å": 0, "conduction_spin_splitting_meV": 0, "conduction_spin_splitting_coefficient_α_eV_Å": 0}, "structure": {"cell": {"a": 7.044, "b": 8.353, "c": 8.94, "alpha": 89.18, "beta": 75.88, "gamma": 86.26}, "sites": [["C", "2i", 0.1901, 0.022, 0.2446], ["C", "2i", 0.2189, 0.1385, 0.3619], ["C", "2i", 0.2185, 0.3028, 0.3323], ["C", "2i", 0.2516, 0.0873, 0.5029], ["C", "2i", 0.2499, 0.4159, 0.4352], ["C", "2i", 0.2479, 0.5921, 0.4], ["C", "2i", 0.2829, 0.1953, 0.6108], ["C", "2i", 0.2815, 0.3584, 0.5749], ["C", "2i", 0.3154, 0.1363, 0.7623], ["H", "2i", 0.0487, 0.0455, 0.2157], ["H", "2i", 0.0621, 0.3098, 0.164], ["H", "2i", 0.1054, 0.6386, 0.3839], ["H", "2i", 0.176, 0.14, 0.8499], ["H", "2i", 0.1946, 0.8997, 0.2877], ["H", "2i", 0.1688, 0.4783, 0.1731], ["H", "2i", 0.2546, 0.9598, 0.5285], ["H", "2i", 0.2789, 0.6581, 0.4946], ["H", "2i", 0.3068, 0.4436, 0.6571], ["H", "2i", 0.3046, 0.0271, 0.1376], ["H", "2i", 0.3063, 0.3189, 0.0951], ["H", "2i", 0.3767, 0.0127, 0.7537], ["H", "2i", 0.3585, 0.6178, 0.2951], ["H", "2i", 0.413, 0.211, 0.804], ["O", "2i", 0.119, 0.6686, 0.0637], ["O", "2i", 0.2026, 0.7378, 0.7996], ["O", "2i", 0.3727, 0.5172, 0.8901], ["O", "2i", 0.4226, 0.782, 0.9555], ["N", "2i", 0.1872, 0.3556, 0.1825], ["Cl", "2i", 0.2807, 0.6762, 0.927]], "relaxed_in": "r²SCAN+rVV10", "starting_structure": "a measured one from the Crystallography Open Database"}, "ground_state": {"method": "r²SCAN+rVV10", "program": "dft", "energy_above_hull_meV_per_atom": 435, "magnetic_order": "none"}, "notes_on_the_results": {"notes": ["Without the coupling, neither edge is a threefold level that lies clear of the other bands, so no split-off energy is given.", "The remaining notes are on the crystal's structure and ground state.", "Its volume ends 7% smaller than in the measured structure from which it began. The calculation leaves out thermal and zero-point expansion."]}, "run_times": {"this_property": ["r²SCAN single point, 2 runs (58 atoms): 18 s (24 k-points) and 37 s (90 k-points) on 16 vCPUs (Intel Xeon).", "r²SCAN single point with band energies, 3 runs (58 atoms, 24 k-points): from 15 s (bands at 15 k-points) to 43 s (bands at 107 k-points) on 16 vCPUs (Intel Xeon), summing to 86 s.", "r²SCAN+SOC single point with band energies (58 atoms, 24 k-points, with a search for the band edges over many further k-points): 51 s on 16 vCPUs (Intel Xeon).", "Together these used 51 vCPU-minutes."]}}